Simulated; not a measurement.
{"series": "A molecule breaks one of a surface atom's bonds (the etchant: HF; the surface: α-quartz SiO₂(10-10) with 7.6 vicinal silanols per nm²; the site: 1; the bond: to *O (a back bond); the atom's end groups: (OH); the atom's bonds to the solid: 3)", "what_changes": "the proton's relay", "about": "These values are gathered from the members' own records, and the series may have further members that aren't given here. A pair of members is compared in the methods that have both. The methods disagree on it if two put it in opposite orders, each by more than any stated margin, and it's otherwise too close to tell if one is within that margin. Signs are counted likewise. A percentage is null where the mean size is within the margin. Agreement between methods doesn't show that they're right.", "quantities": [{"quantity": "the barrier from the lowest earlier minimum on the surface to the saddle, in eV"}, {"quantity": "the largest rise on the whole way from the reactants to the products, any desorption included, in eV"}, {"quantity": "the saddle's energy from the gas, in eV"}, {"quantity": "the adsorption energy, in eV", "methods_and_checks": ["Plane-wave PAW DFT on slabs in VASP 6.6.1, with no zero-point terms. A learned potential proposed the structures, r²SCAN+rVV10 converged them, and any other method is a single point on those. Where 17 saddles from the same search were set against experiments, mostly for small molecules on silicon and metals, r²SCAN+rVV10's energy from the gas was off by 0.38 eV on average (70% of their mean size), and too low in 16. Against seven measured activation energies of eliminations from silanes, halodisilanes and germanes in the gas, r²SCAN+rVV10 with zero-point terms was off by 0.18 eV on average (8%), and missed our mark on the changes between like reactions (0.28 eV off, or about 100% of their mean size). On those molecules ωB97M-V (7%) and CCSD(T) (5%) met our marks. The highest step of one atom's removal didn't predict the measured activation energies of eight whole etches of Si and SiO₂, and missed our mark. Three of those, all by halogens or their atoms, had a stage for which no path to a stable product was found, and the other five were off by 0.8 eV on average (about 80%). These checks, and any counts of repeated searches, are from calculations in our DFT code, another code. The quickest 26 of 28 steps that were searched afresh in both codes had the same sort of outcome, though in one a search found only a part of the path. Their r²SCAN+rVV10 barriers and other energies differed by a mean 0.018 eV (under 2%), and by at most 0.05 eV but for two reaction energies (0.13 and 0.28 eV), whose searches probably found different products. The other 2 weren't compared. RPBE has no dispersion term, so can put a state that dispersion binds, as it does a large adsorbed molecule, far too high. The methods' agreement is therefore also counted without it. A value “on a cluster” is a hybrid's on the slab, corrected to the named method on a cluster that is cut from it, and so isn't independent of that hybrid's."], "members": [{"member": "HF", "r²SCAN+rVV10": -1.18, "CCSD(T) on a cluster": -1.05, "HSE06-D3(BJ)": -1.11, "rev-vdW-DF2": -1.1, "RPBE": -0.66, "ωB97M-V on a cluster": -1.1}, {"member": "H₂O", "note": "Its own record lists a doubt.", "r²SCAN+rVV10": -1.47, "CCSD(T) on a cluster": -1.19, "HSE06-D3(BJ)": -1.35, "rev-vdW-DF2": -1.35, "RPBE": -0.59, "ωB97M-V on a cluster": -1.28}, {"member": "NH₃", "note": "Its own record lists a doubt. In its adsorbed complex a proton is shared or has passed to a base.", "r²SCAN+rVV10": -1.83, "CCSD(T) on a cluster": -1.52, "HSE06-D3(BJ)": -1.73, "rev-vdW-DF2": -1.76, "RPBE": -0.96, "ωB97M-V on a cluster": -1.63}, {"member": "a group of the surface", "r²SCAN+rVV10": -0.68, "CCSD(T) on a cluster": -0.6, "HSE06-D3(BJ)": -0.64, "rev-vdW-DF2": -0.63, "RPBE": -0.32, "ωB97M-V on a cluster": -0.63}, {"member": "none", "r²SCAN+rVV10": -0.68, "CCSD(T) on a cluster": -0.63, "HSE06-D3(BJ)": -0.64, "rev-vdW-DF2": -0.63, "RPBE": -0.32, "ωB97M-V on a cluster": -0.64}], "agreement": {"margin": 0.03, "all methods but CCSD(T) on a cluster and RPBE and ωB97M-V on a cluster": {"on_each_member's_sign": {"agree": 5, "disagree": 0}, "on_each_pair's_order": {"agree": 9, "disagree": 0, "too_close_to_tell": 1}}, "all methods": {"on_each_member's_sign": {"agree": 5, "disagree": 0}, "on_each_pair's_order": {"agree": 8, "disagree": 1, "too_close_to_tell": 1}}, "HSE06-D3(BJ) against r²SCAN+rVV10": {"on_each_member's_sign": {"agree": 5, "disagree": 0}, "on_each_pair's_order": {"agree": 9, "disagree": 0, "too_close_to_tell": 1}, "mean_difference": 0.074, "mean_absolute_difference_as_percent_of_the_mean_size": 6.3, "mean_absolute_difference_in_changes_between_members_as_percent_of_their_mean_size": 7.1}, "rev-vdW-DF2 against r²SCAN+rVV10": {"on_each_member's_sign": {"agree": 5, "disagree": 0}, "on_each_pair's_order": {"agree": 9, "disagree": 0, "too_close_to_tell": 1}, "mean_difference": 0.074, "mean_absolute_difference_as_percent_of_the_mean_size": 6.3, "mean_absolute_difference_in_changes_between_members_as_percent_of_their_mean_size": 5.5}, "CCSD(T) on a cluster against r²SCAN+rVV10": {"on_each_member's_sign": {"agree": 5, "disagree": 0}, "on_each_pair's_order": {"agree": 9, "disagree": 0, "too_close_to_tell": 1}, "mean_difference": 0.17, "mean_absolute_difference_as_percent_of_the_mean_size": 14.6, "mean_absolute_difference_in_changes_between_members_as_percent_of_their_mean_size": 23.3}, "RPBE against r²SCAN+rVV10": {"on_each_member's_sign": {"agree": 5, "disagree": 0}, "on_each_pair's_order": {"agree": 8, "disagree": 1, "too_close_to_tell": 1}, "mean_difference": 0.598, "mean_absolute_difference_as_percent_of_the_mean_size": 51.2, "mean_absolute_difference_in_changes_between_members_as_percent_of_their_mean_size": 50.2}, "ωB97M-V on a cluster against r²SCAN+rVV10": {"on_each_member's_sign": {"agree": 5, "disagree": 0}, "on_each_pair's_order": {"agree": 9, "disagree": 0, "too_close_to_tell": 1}, "mean_difference": 0.112, "mean_absolute_difference_as_percent_of_the_mean_size": 9.6, "mean_absolute_difference_in_changes_between_members_as_percent_of_their_mean_size": 14.9}}}, {"quantity": "the reaction energy, in eV", "methods_and_checks": ["Plane-wave PAW DFT on slabs in VASP 6.6.1, with no zero-point terms. A learned potential proposed the structures, r²SCAN+rVV10 converged them, and any other method is a single point on those. Where 17 saddles from the same search were set against experiments, mostly for small molecules on silicon and metals, r²SCAN+rVV10's energy from the gas was off by 0.38 eV on average (70% of their mean size), and too low in 16. Against seven measured activation energies of eliminations from silanes, halodisilanes and germanes in the gas, r²SCAN+rVV10 with zero-point terms was off by 0.18 eV on average (8%), and missed our mark on the changes between like reactions (0.28 eV off, or about 100% of their mean size). On those molecules ωB97M-V (7%) and CCSD(T) (5%) met our marks. The highest step of one atom's removal didn't predict the measured activation energies of eight whole etches of Si and SiO₂, and missed our mark. Three of those, all by halogens or their atoms, had a stage for which no path to a stable product was found, and the other five were off by 0.8 eV on average (about 80%). These checks, and any counts of repeated searches, are from calculations in our DFT code, another code. The quickest 26 of 28 steps that were searched afresh in both codes had the same sort of outcome, though in one a search found only a part of the path. Their r²SCAN+rVV10 barriers and other energies differed by a mean 0.018 eV (under 2%), and by at most 0.05 eV but for two reaction energies (0.13 and 0.28 eV), whose searches probably found different products. The other 2 weren't compared. RPBE has no dispersion term, so can put a state that dispersion binds, as it does a large adsorbed molecule, far too high. The methods' agreement is therefore also counted without it. A value “on a cluster” is a hybrid's on the slab, corrected to the named method on a cluster that is cut from it, and so isn't independent of that hybrid's. A relay comes back unchanged, so it can't change this energy. Any differences here only show which forms of the surface and the product each case's search found."], "members": [{"member": "HF", "note": "It's to the lowest product found, which is at another bond or site than the path.", "r²SCAN+rVV10": -0.46, "HSE06-D3(BJ)": -0.31, "rev-vdW-DF2": -0.36, "RPBE": -0.11}, {"member": "H₂O", "note": "Its own record lists a doubt. It's to the lowest product found, which is at another bond or site than the path. The path's own is +0.17 eV in r²SCAN+rVV10.", "r²SCAN+rVV10": -0.46, "HSE06-D3(BJ)": -0.31, "rev-vdW-DF2": -0.36, "RPBE": -0.11}, {"member": "NH₃", "note": "Its own record lists a doubt. In its adsorbed complex a proton is shared or has passed to a base. It's to the lowest product found, which is at another bond or site than the path. The path's own is +0.29 eV in r²SCAN+rVV10.", "r²SCAN+rVV10": -0.46, "HSE06-D3(BJ)": -0.31, "rev-vdW-DF2": -0.36, "RPBE": -0.11}, {"member": "a group of the surface", "note": "It's to the lowest product found. The path's own is -0.21 eV in r²SCAN+rVV10.", "r²SCAN+rVV10": -0.46, "HSE06-D3(BJ)": -0.31, "rev-vdW-DF2": -0.36, "RPBE": -0.11}, {"member": "none", "note": "It's to the lowest product found, which is at another bond or site than the path. The path's own is +0.17 eV in r²SCAN+rVV10.", "r²SCAN+rVV10": -0.46, "HSE06-D3(BJ)": -0.31, "rev-vdW-DF2": -0.36, "RPBE": -0.11}], "agreement": {"margin": 0.03, "all methods but RPBE": {"on_each_member's_sign": {"agree": 5, "disagree": 0}, "on_each_pair's_order": {"agree": 0, "disagree": 0, "too_close_to_tell": 10}}, "all methods": {"on_each_member's_sign": {"agree": 5, "disagree": 0}, "on_each_pair's_order": {"agree": 0, "disagree": 0, "too_close_to_tell": 10}}, "HSE06-D3(BJ) against r²SCAN+rVV10": {"on_each_member's_sign": {"agree": 5, "disagree": 0}, "on_each_pair's_order": {"agree": 0, "disagree": 0, "too_close_to_tell": 10}, "mean_difference": 0.15, "mean_absolute_difference_as_percent_of_the_mean_size": 32.6, "mean_absolute_difference_in_changes_between_members_as_percent_of_their_mean_size": null}, "rev-vdW-DF2 against r²SCAN+rVV10": {"on_each_member's_sign": {"agree": 5, "disagree": 0}, "on_each_pair's_order": {"agree": 0, "disagree": 0, "too_close_to_tell": 10}, "mean_difference": 0.1, "mean_absolute_difference_as_percent_of_the_mean_size": 21.7, "mean_absolute_difference_in_changes_between_members_as_percent_of_their_mean_size": null}, "RPBE against r²SCAN+rVV10": {"on_each_member's_sign": {"agree": 5, "disagree": 0}, "on_each_pair's_order": {"agree": 0, "disagree": 0, "too_close_to_tell": 10}, "mean_difference": 0.35, "mean_absolute_difference_as_percent_of_the_mean_size": 76.1, "mean_absolute_difference_in_changes_between_members_as_percent_of_their_mean_size": null}}}]}